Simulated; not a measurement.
{"formula": "LaAg3In2", "space_group": "C2/m", "property": "optical response and colour of a metal", "method": {"name": "r²SCAN", "program": "dft", "known_error": "In our tests on 21 metals, its reflectance near 633 nm missed the measured one by 4 percentage points in the median, but by 19 to 28 in copper, TiN and AuAl₂, and in an earlier test by 38 in VN."}, "notes": ["The spectrum is that of independent particles, without local fields or spin–orbit coupling. The free electrons' damping isn't calculated, but taken as 0.1 eV. The transitions between bands are smeared by 0.1 eV, and their lifetimes, which would smooth peaks and dips, are left out.", "A reflectance is a flat surface's at normal incidence, and the colour is that of its mirror reflection in daylight. They and ε are means over polarisations. The film is free-standing and has that mean ε, and the sunlight is AM1.5G. The sphere is far smaller than the wavelength, and a value for a range is a mean over photon energy.", "r²SCAN puts the filled d bands of Ag too high, so any transitions from them begin too low, in a true metal by some tenths of an eV. r²SCAN misplaces the f levels of La, so the transitions from or to them are unreliable.", "The lowest plasmon is taken as the first energy at which ε₁ rises through zero with an ε₂ under 2, or under 5 if that zero is sharp. The strongest peak of energy loss can lie far higher. Over 8 eV ε₁ often grazes zero, so the plasmon can be many eV wide, and another zero could have counted. Its energy hasn't been tested against measurement."], "caution": "The crystal's structure or ground state is in some doubt; see the notes after the results.", "structure": {"cell": {"a": 17.432, "b": 4.772, "c": 6.67, "beta": 102.16}, "sites": [["La", "4i", 0.1204, 0, 0.1491], ["Ag", "4i", 0.0688, 0, 0.6511], ["Ag", "4i", 0.3036, 0, 0.0803], ["Ag", "4i", 0.3682, 0, 0.4975], ["In", "4i", 0.2307, 0, 0.6604], ["In", "4i", 0.4853, 0, 0.2159]], "relaxed_in": "r²SCAN", "starting_structure": "a calculated one from the Alexandria database"}, "values": {"unscreened_plasma_energy_of_free_electrons_eV": 3.35, "least_unscreened_plasma_energy_over_polarisations_eV": 2.75, "polarisation_of_plasmon_and_onset": "in the direction in which the crystal conducts best", "lowest_plasmon_eV": 10.8, "interband_onset_eV": null, "reflectance_percent": {"450 nm": 58, "550 nm": 62, "633 nm": 64, "650 nm": 64}, "permittivity_at_633_nm": {"ε1": -9.1, "ε2": 22}, "interband_ε2": {"0.5 eV": 68, "0.75 eV": 55, "1 eV": 45, "1.25 eV": 35, "1.5 eV": 32, "2 eV": 21, "3 eV": 10, "5 eV": 5.2}, "plasmonic_quality_−ε1/ε2_at_633_nm": 0.42, "colour_CIELAB": {"L*": 83, "a*": 1, "b*": 4, "C*": 4}, "sunlight_absorbed_by_an_opaque_piece_percent": 37, "daylight_through_a_10_nm_film_percent": 24, "width_of_hyperbolic_range_eV": 0.0, "absorption_of_a_small_sphere_in_water_um2_per_um3": {"400 to 700 nm": 17, "700 to 1350 nm": 4.3}, "mean_interband_ε2_from_800_to_2500_nm": 45}, "ground_state": {"method": "r²SCAN", "program": "dft", "energy_above_hull_meV_per_atom": 12, "magnetic_order": "none"}, "notes_on_the_results": {"notes": ["The free electrons' plasma energy is 3.35 eV (3.9 along b, 3.3 at 30° from c and 2.7 at 42° from a). The plasmon is given for light polarised in the direction in which the crystal conducts best. With the transitions between bands, the lowest plasmon lies at 10.80 eV, where that polarisation's ε₁ rises through zero and ε₂, with the free electrons' part, is 0.89.", "For light polarised in the direction in which the crystal conducts best, the ε₂ of the transitions between bands is already over 1 at 0.3 eV, the lowest energy that is looked at, so no onset is given. A clear window, in which it stays under 1 just above the plasmon, is looked for only where the plasmon lies under 5 eV.", "At 633 nm, by axis, ε is −19 + 20i at 7° from c, −6.4 + 21i along b and −2.1 + 24i nearly perpendicular to the bc plane. Depending on the polarisation, the reflectance runs from 58 to 74%, a contrast of 16 points.", "The absorption of a small sphere of it in water has no strong, clear peak between 0.5 and 5 eV, but rises to 93 μm² per μm³ by 5 eV. The sphere's plasmon needs ε₁ near −3.5 and a small ε₂.", "From 0.47 eV to 1.53 eV, ε₁ is negative for one polarisation and positive for another. But to count as hyperbolic it has to be larger in size than ε₂ in both, and no such range is 0.05 eV wide. Within that stretch it comes nearest at 0.61 eV, where ε is −20 + 60i along b and 16 + 47i at 35° from c.", "The remaining notes are on the crystal's structure and ground state.", "Another structure of this formula, one built by analogy with a form of LaAg₃Al₂, in space group Cmmm, lies 8 meV per atom below the crystal."]}, "run_times": {"this_property": ["r²SCAN single point with independent-particle optics (12 atoms, 240 k-points, 120-point k-mesh for the optics, 197 bands, k·p interpolation between the k-points): 89 s on 16 vCPUs (Intel Xeon)."]}}